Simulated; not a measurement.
{"material": "amorphous Si₄₃B₄₀P₁₇ oxide", "family": "silicate glasses and oxynitrides", "design": {"base": "Si", "second": "P", "second_percent": 17, "third": "B", "third_percent": 40, "fourth": null, "fourth_percent": 0, "nitrogen": 0}, "nominal_atomic_percent": {"B": 13.86, "O": 65.34, "P": 5.89, "Si": 14.9}, "method": "The learned potential PET-MAD-S 1.6 cooled 6 melts of about 101 atoms (starting temperature 4100 to 4500 K) at 110 to 120 K/ps, with its pressure corrected to DFT's, to 45% of their starting temperature, and then to 300 K in a few ps. r²SCAN+rVV10 then relaxed each glass's atoms and volume at 0 K. Springs kept the hot anions from pairing. So fast a quench leaves more disorder than a real glass has, and the composition may really crystallise or unmix. VASP then calculated the cells in r²SCAN+rVV10 at one k-point, without spin. A cell counts as relaxed if no force is over 0.15 eV/Å. A learned potential proposes how the ions follow a strain or a field, and directions in which it slides are pinned. That can leave one cell's modulus a fifth too high. The moduli are Voigt's averages, an upper bound. Neighbours are counted within 1.32 times the cation's usual distance to its three nearest anions, and their means are over the cations. The mean bond length averages each kind of bond's median. The formation energy is from the elements' crystals and molecules, whose runs had their own cutoff and k-meshes, with no correction. The electrons' responses are plain r²SCAN's. The spectrum is of independent electrons on a finer mesh, with the empty bands raised by HSE06's shift. Tauc's line is fitted where α is 30,000 to 200,000 per cm, and no gap is given where it ends well below the cells' lowest transitions. The index is at 633 nm, from ε∞ in a finite field, with that spectrum's dispersion.", "check_against_measurements": {"summary": "Against measurements on dense films and bulk glasses of oxides and oxynitrides, this method's mean error, and its root-mean-square error in a change, were: density 1% low and 5% (45 cases); Young's modulus 18% low and 21% (29 cases); index 1% high and 3% (34 cases); dielectric constant κ 3% low and 37% (76 cases); Tauc gap 13% low and 23% (31 cases, and 1 with no value). Over amorphous materials of all sorts, they were 1% high and 2% for 50 bond lengths, and 1% high and 13% for 53 coordination numbers. No formation energy or thermal conductivity was compared.", "properties": {"density": {"bar": "met", "least_change_taken_as_resolved": "12%"}, "Young's modulus": {"bar": "missed, with an error in a change of 21% (23% among films), against a bar of 11% and 64% for predicting no change", "least_change_taken_as_resolved": "26%"}, "refractive index": {"bar": "missed, with an error in a change of 4.1% among films, against a bar of 3.5% and 19% for predicting no change", "least_change_taken_as_resolved": "7%"}, "dielectric constant κ": {"bar": "missed, with an error in a change of 37% (45% among films), against a bar of 15% and 90% for predicting no change", "least_change_taken_as_resolved": "57%"}, "Tauc gap": {"bar": "missed, with an error in a change of 23%, against a bar of 9% and 39% for predicting no change", "least_change_taken_as_resolved": "26%"}, "mean bond length": {"bar": "missed, with an error in a change of 2.7% among films, against a bar of 2% and 22% for predicting no change", "least_change_taken_as_resolved": "4%"}, "mean coordination number": {"bar": "missed, with an error in a change of 13% (15% among films), against a bar of 10% and 69% for predicting no change", "least_change_taken_as_resolved": "17%"}}}, "density_g_per_cm3": {"mean": 2.136, "standard_error": 0.038, "cells": 6}, "youngs_modulus_gpa": {"mean": 42.612, "standard_error": 4.247, "cells": 6}, "refractive_index": {"mean": 1.466, "standard_error": 0.012, "cells": 4}, "static_dielectric_constant": {"mean": 3.804, "standard_error": 0.12, "cells": 4}, "tauc_gap_ev": {"mean": 7.499, "standard_error": 0.324, "cells": 4}, "mean_coordination": {"mean": 3.638, "standard_error": 0.006, "cells": 6}, "mean_bond_length_angstrom": {"mean": 1.52, "standard_error": 0.001, "cells": 6}, "formation_energy_ev_per_atom": {"mean": -2.66, "standard_error": 0.005, "cells": 6}, "reuss_lower_bound_on_youngs_modulus_gpa": 32.019, "neighbours": {"B": {"O": {"number": 3.107, "median_distance_angstrom": 1.37}}, "O": {"B": {"number": 0.659, "median_distance_angstrom": 1.37}, "P": {"number": 0.361, "median_distance_angstrom": 1.548}, "Si": {"number": 0.909, "median_distance_angstrom": 1.617}}, "P": {"O": {"number": 3.972, "median_distance_angstrom": 1.548}}, "Si": {"O": {"number": 4.0, "median_distance_angstrom": 1.617}}}, "spectrum": {"note": "Near and below the gap it includes the defect states that so fast a quench leaves.", "photon_energy_ev": [6.5, 7.0, 7.5, 8.0, 8.5, 9.0, 9.5, 10.0, 10.5], "epsilon_2": [0.0, 0.004, 0.016, 0.077, 0.179, 0.343, 0.737, 1.234, 1.499]}, "notes_on_the_results": {"remarks": ["HSE06's highest filled and lowest empty levels at Γ, which may be a defect's, lie 6.59, 6.70, 6.63, 6.45 eV apart in the cells. It puts the six levels on each side of the gap 1.13 eV further apart, on average, than r²SCAN does.", "Tauc's line is fitted to the cells' mean r²SCAN spectrum of independent electrons, raised by that much, where α is 30,000 to 200,000 cm⁻¹. α first reaches 10,000 cm⁻¹ at 7.80 eV and 100,000 cm⁻¹ at 9.10 eV.", "The cells' own indices are 1.458, 1.474, 1.493, 1.438, and those cells' mean density is 2.116 g/cm³."]}, "run_times": ["melt and quench on the learned potential PET-MAD-S 1.6 (with VASP's single points, to correct its pressure), 6 runs (101 atoms): 6,108 to 8,618 s each on 4 vCPUs (AMD EPYC).", "r²SCAN+rVV10 relaxation in VASP, 6 runs (101 atoms): 380 to 706 s each on 16 vCPUs (AMD EPYC).", "r²SCAN response to a field in VASP, 4 runs (101 atoms): 856 to 2,217 s each on 16 vCPUs (AMD EPYC, Intel Xeon).", "r²SCAN response to a field in VASP (again, by damped steps, as the Born charges had missed their sum rule), 3 runs (101 atoms): 2,319 to 3,223 s each on 16 vCPUs (AMD EPYC).", "r²SCAN+rVV10 force constants in VASP, 4 runs (101 atoms): 553 to 662 s each on 16 vCPUs (AMD EPYC).", "r²SCAN+rVV10 elastic constants in VASP, 6 runs (101 atoms): 728 to 1,139 s each on 16 vCPUs (AMD EPYC, Intel Xeon).", "HSE06 levels in VASP, 4 runs (101 atoms): 106 to 239 s each on 16 vCPUs (AMD EPYC).", "r²SCAN optical spectrum in VASP, 4 runs (101 atoms): 390 to 899 s each on 16 vCPUs (AMD EPYC, Intel Xeon)."]}